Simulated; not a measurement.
{"formula": "LaMgSn2", "space_group": "P4/mmm", "property": "orbital make-up of the electronic states", "method": {"name": "r²SCAN, with Löwdin's projections of the states", "program": "our DFT code", "known_error": "In our tests on 61 crystals, our DFT code and VASP agreed within 0.05 eV on a centre and 1 point on a share nine times in ten, but another choice of orbitals often changes a share by 10 to 60% of itself, and typically moves a centre by 0.1 eV, or by 0.3 for an early metal's d and 0.7 for a metal's p."}, "notes": ["Our DFT code projects the states on free atoms' orbitals, made orthogonal by Löwdin's method, and our own script averages over energy, so counts and shares are approximate.", "A shell's centre is the mean energy of the middle 80% of its filled states, over all its element's atoms, and its marks are the means around their 10% and 90% points. Its count includes its share of the bonds, so a formally empty shell has one too.", "Energies are from the Fermi level, and states are counted down to −12 eV, or −17 for La 5d, Sn 5s and Sn 5p. A shell may have gaps between its marks, so its centre is a mean and needn't be a level. Weight in a distant band can pull a mark far out, and the centre too.", "Densities of states are of both spins, and are converged to about 5%, except beside narrow peaks and in dips. Those at the Fermi level are averaged over about 0.1 eV, so beside a steep edge they take in its tail.", "The rest of the states lies in shells that aren't named, such as most elements' outer s, or in no orbital, as between the atoms. Most metals' empty p shells aren't projected on, so their neighbours' counts and shares take in part of that weight.", "The d shell of La is wide enough to take in part of the neighbours' states, so its weight in the filled states and at the Fermi level can be too high.", "The f shell of La is empty in the free atom, so its count is mixed in from other states, and its weight in the filled states and at the Fermi level depends much on the projection.", "These states are calculated without spin–orbit coupling, which would split Sn 5p."], "caution": "The crystal's structure or ground state is in some doubt; see the notes after the results.", "structure": {"cell": {"a": 4.877, "c": 4.537}, "sites": [["La", "1a", 0, 0, 0], ["Mg", "1c", 0.5, 0.5, 0], ["Sn", "2e", 0, 0.5, 0.5]], "relaxed_in": "r²SCAN", "starting_structure": "a calculated one from the Alexandria database"}, "values": {"filled_shells": {"La 5d": {"electrons_per_atom": 2.6, "centre_eV": -2.36, "lower_mark_eV": -6.7, "upper_mark_eV": -0.5}, "La 4f": {"electrons_per_atom": 0.2, "centre_eV": -1.12, "lower_mark_eV": -4.0, "upper_mark_eV": -0.1}, "Sn 5s": {"electrons_per_atom": 1.5, "centre_eV": -7.2, "lower_mark_eV": -8.7, "upper_mark_eV": -3.6}, "Sn 5p": {"electrons_per_atom": 2.8, "centre_eV": -2.34, "lower_mark_eV": -5.2, "upper_mark_eV": -0.7}}, "states_at_the_fermi_level_per_eV_per_atom": 0.56, "mean_states_per_eV_per_atom_in_ranges_from_the_fermi_level": {"−1.5 to 0 eV": 0.45, "−0.3 to 0 eV": 0.48, "0 to 0.3 eV": 0.53, "0 to 1.5 eV": 0.57}, "shares_at_the_fermi_level_percent": {"Sn 5p": 45, "La 5d": 30, "La 4f": 8, "Sn 5s": 6, "the rest": 12}, "states_at_the_fermi_level_per_eV_per_atom_of_its_element": {"La 5d": 0.66, "La 4f": 0.17, "Sn 5s": 0.065, "Sn 5p": 0.5}}, "ground_state": {"method": "r²SCAN", "program": "our DFT code", "energy_above_hull_meV_per_atom": 63, "magnetic_order": "none"}, "notes_on_the_results": {"notes": ["Within 1.5 eV of the Fermi level the density of states, per eV and atom and averaged over about 0.1 eV, is highest (0.83) at the upper end of that range. Within 1.5 eV of the Fermi level it is lowest (0.37) at −0.40 eV.", "The remaining notes are on the crystal's structure and ground state.", "Another structure of this formula, one from OQMD in space group I-42m, lies 51 meV per atom below the crystal."]}, "run_times": {"this_property": ["Our DFT code, r²SCAN single point with density of states (4 atoms, 392 k-points, 2,940-point k-mesh for the density of states): 27 s on 4 vCPUs (Intel Xeon)."]}}